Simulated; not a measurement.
{"formula": "K2Tl2CdCl6", "space_group": "C2/m", "property": "effective masses", "method": {"name": "r²SCAN+rVV10 without spin–orbit coupling or phonons, as the bare bands' conductivity masses, averaged over each edge's carriers at 300 K", "program": "The DFT code and BoltzTraP2 26.3.1", "known_error": "In our tests against HSE06 with spin–orbit coupling, r²SCAN's mean masses were 8% off for the electrons of 12 semiconductors and 13% off for the holes of nine, which were mostly too light."}, "notes": ["A carrier's mass is the harmonic mean over directions.", "The distance to the next band is the least at one k-point, among the states within 0.1 eV of the edge.", "Spin–orbit coupling on its heavy atoms can change the masses markedly.", "Coordinates of k are in the reciprocal axes of the conventional cell.", "The remaining notes are on the crystal's structure and ground state.", "Without spin–orbit coupling, the gap in r²SCAN+rVV10 of a halide of Tl or Pb is typically about 10% too narrow.", "With spin–orbit coupling a gap in r²SCAN+rVV10 is usually too narrow, so it needn't be nearer the real one than the gap without."], "structure": {"cell": {"a": 7.691, "b": 12.502, "c": 7.48, "beta": 108.8}, "sites": [["K", "4g", 0, 0.3416, 0], ["Tl", "4h", 0, 0.1827, 0.5], ["Cd", "2a", 0, 0, 0], ["Cl", "4i", 0.2024, 0, 0.7682], ["Cl", "8j", 0.2159, 0.1482, 0.2119]], "relaxed_in": "r²SCAN+rVV10", "starting_structure": "a calculated one from the Alexandria database"}, "values": {"electron_mass_mₑ": 0.58, "electron_masses_by_direction_mₑ": {"at 7° from [101]": 0.45, "along b": 0.46, "at 9° from [10−1]": 1.3}, "electron_density_of_states_mass_mₑ": 0.61, "effective_density_of_conduction_states_at_300_K_per_cm3": 1.2e+19, "conduction_bottom_at": "zone-boundary point k = (0, 0, 0.5)", "distance_to_the_next_conduction_band_eV": 0.47, "hole_mass_mₑ": 1.3, "hole_masses_by_direction_mₑ": {"at 15° from [101]": 0.87, "along b": 1.4, "at 13° from [10−1]": 2.9}, "hole_density_of_states_mass_mₑ": 2.4, "effective_density_of_valence_states_at_300_K_per_cm3": 9.4e+19, "valence_top_at": "near k = (0.57, 0, −0.01)", "distance_to_the_next_valence_band_eV": 0.24}, "ground_state": {"method": "r²SCAN+rVV10", "program": "dft", "energy_above_hull_meV_per_atom": 49, "magnetic_order": "none"}, "run_times": {"this_property": ["r²SCAN+rVV10 single point with band energies, 5 runs (11 atoms, 3×3×3 k-mesh): from 8 s (bands at 320 k-points) to 20 s (bands at 256 k-points) on 16 vCPUs, summing to 71 s.", "r²SCAN+rVV10 single point with band energies, 2 runs (11 atoms, 3×3×3 k-mesh): 10 s (bands at 1 k-point) and 31 s (bands at 30 k-points) on 4 vCPUs (Intel Xeon).", "BoltzTraP2, band interpolation and Boltzmann transport (11 atoms, 4 bands, 575 irreducible k-points): 23 s on 4 vCPUs (AMD EPYC).", "Together these used 23 vCPU-minutes."]}}